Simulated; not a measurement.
{"formula": "K3Na3PuI8", "space_group": "R-3m", "property": "orbital make-up of the electronic states", "method": {"name": "r²SCAN+U (U = 1 eV on Pu), with Löwdin's projections of the states", "program": "dft", "known_error": "We haven't tested it with a U on an f shell, and without a U another choice of orbitals often changes a share by 10 to 60% of itself, and typically moves a centre by 0.1 eV, or by 0.3 for an early metal's d and 0.7 for a metal's p."}, "notes": ["The DFT code projects the states on free atoms' orbitals, made orthogonal by Löwdin's method, and our own script averages over energy, so counts and shares are approximate.", "A shell's centre is the mean energy of the middle 80% of its filled states, over all its element's atoms, and its marks are the means around their 10% and 90% points. Its count includes its share of the bonds, so a formally empty shell has one too.", "Energies are from the valence-band top, and states are counted down to −12 eV, or −17 for K 3p, Pu 6d and I 5p. A shell may have gaps between its marks, so its centre is a mean and needn't be a level. Weight in a distant band can pull a mark far out, and the centre too.", "The U lowers the filled states of the shell that it acts on and raises the empty ones, so these figures depend on its size.", "In reality the 5f states of Pu are much changed by spin–orbit coupling and by correlation, which are left out, so their figures are only a rough guide.", "The shares of the highest filled and the lowest empty state are means over any states that are degenerate with them. Those within 0.3 eV can differ, since a flatter band nearby can outweigh that state.", "The d shell of Pu is wide enough to take in part of the neighbours' states, so its weight in the filled states can be too high.", "These states are calculated without spin–orbit coupling, which would split I 5p.", "The remaining notes are on the crystal's structure and ground state.", "In our tests, r²SCAN+U put plutonium's dihalides, Pu₂Cl₅ and Pu₂Br₅ 40 to 110 meV per atom below mixtures of the metal and the trihalide. That is doubtful, since a study of the phase diagram of Pu and PuCl₃ found no lower chloride (Los Alamos report LADC-5728).", "The ground state's two gaps alone don't show whether spin–orbit coupling has inverted the bands.", "With spin–orbit coupling a gap in r²SCAN+U is usually too narrow, unless the bands are inverted, so it needn't be nearer the real one than the gap without.", "r²SCAN+U can choose the wrong magnetic order, or give one to a crystal that really has none."], "caution": "Some of these results are doubtful; see the notes after them.", "values": {"filled_shells": {"K 3p": {"electrons_per_atom": 6.0, "centre_eV": -15.91, "lower_mark_eV": -16.0, "upper_mark_eV": -15.8}, "Pu 6d": {"electrons_per_atom": 1.4, "centre_eV": null, "lower_mark_eV": null, "upper_mark_eV": -4.0}, "Pu 5f": {"electrons_per_atom": 6.0, "centre_eV": -0.34, "lower_mark_eV": -0.8, "upper_mark_eV": 0.0}, "I 5p": {"electrons_per_atom": 5.6, "centre_eV": -4.18, "lower_mark_eV": -4.9, "upper_mark_eV": -3.7}}, "shares_within_0.3_eV_of_the_valence_band_top_percent": {"Pu 5f": 98, "I 5p": 2, "the rest": 1}, "shares_within_0.3_eV_of_the_conduction_band_bottom_percent": {"Pu 6d": 46, "I 5p": 5, "the rest": 48}, "shares_of_the_highest_filled_state_percent": {"Pu 5f": 96, "I 5p": 3, "the rest": 1}, "shares_of_the_lowest_empty_state_percent": {"Pu 6d": 22, "I 5p": 3, "the rest": 76}, "other_spins_edge_below_the_valence_band_top_eV": 3.41, "other_spins_edge_above_the_conduction_band_bottom_eV": 0.13, "top_and_bottom_have_opposite_spins": false}, "structure": {"cell": {"a": 9.419, "c": 24.256}, "sites": [["K", "9d", 0.5, 0, 0.5], ["Na", "9e", 0.5, 0, 0], ["Pu", "3a", 0, 0, 0], ["I", "6c", 0, 0, 0.2584], ["I", "18h", 0.1665, 0.8335, 0.0749]], "relaxed_in": "r²SCAN+U (U = 1 eV on Pu)", "starting_structure": "a calculated one from the Alexandria database"}, "ground_state": {"method": "r²SCAN+U", "program": "dft", "energy_above_hull_meV_per_atom": 11, "magnetic_order": "ferromagnetic", "kind_of_order_is_decided_in_this_method": false}, "notes_on_the_results": {"notes": ["Part of Pu 6d lies far down, among the s bands, which pull its lower mark down to −14.3 eV, and can pull its centre too, which comes out at −6.26 eV, so neither is given as a value.", "The highest energy at which K 3p holds most of the states is −15.83 eV, and the next band begins 1.25 eV above that.", "The rest of the states lies in shells that aren't named, such as most elements' outer s, or in no orbital, as between the atoms. At the conduction-band bottom it is so large that the named shells are a poor description. Most metals' empty p shells aren't projected on, so their neighbours' counts and shares take in part of that weight.", "The remaining notes are on the crystal's structure and ground state.", "The ground state's moments on plutonium are the spins alone, without the orbital moments that spin–orbit coupling brings. The real moments on plutonium, and their order, may be quite different, or they may vanish.", "The magnetic order is undecided, since the lowest states are too close to rank with confidence. The spins lie 9.4 Å or more apart and hardly couple, so they would be paramagnetic at all but the lowest temperatures.", "The gap depends on the order: in r²SCAN+U and on the same k-points, another state, with opposed spins and no net moment, has a gap that is 0.06 eV wider.", "The electrons with a U may settle in several states, and this is the lowest that a search found in this cell."]}, "run_times": {"this_property": ["r²SCAN+U single point with density of states (15 atoms, 4×4×4 k-mesh, 7×7×7 k-mesh for the density of states, spin-polarised): 4.8 min on 16 vCPUs (Intel Xeon)."]}}